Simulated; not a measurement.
{"film": "amorphous In–Ga–Zn oxide (In:Ga:Zn = 3:1:2)", "defect": "two H in an oxygen vacancy", "method": "Plane-wave PAW DFT in VASP 6.6.1, with the potentials In_d, Ga_d_GW, Zn, O and H, at 450 eV, in a periodic amorphous cell of about 72 metal atoms, made self-consistent at the one k-point (¼, ¼, ¼). Each run begins with a rough one in PBEsol, which in a charged cell gives a BRMIX warning, as it starts from neutral atoms. Every run is a single point at a structure that r²SCAN relaxed in our DFT code, in a cell that a learned potential had quenched. A defect's structure is a minimum from a search about one site. It needn't be the lowest there, nor its charge the stable one. The cell has one defect for about 100 O, and a uniform background cancels any charge. Its O are matched to the perfect film's by the least movement, which also names any vacant site, and a distance from the defect is from the nearest of that site and its H. r²SCAN and LAK are meta-GGAs, and HSE06 is a screened hybrid. A quadrupole coupling, as NMR sees it, is C_Q = eQV_zz/h, where V_zz is the largest principal value in size of the electric field gradient at the nucleus, with the atoms at rest and no spin. η is that tensor's asymmetry, from 0 to 1, and near 1 the sign of C_Q means little. Q is 2.85783 for ²H, −25.58 for ¹⁷O, 772 for ¹¹⁵In, 107 for ⁷¹Ga and 122 for ⁶⁷Zn, in mb (Pyykkö, Mol. Phys. 116, 1328, 2018), the last good to 8%. The cores are frozen, so their polarisation is left out. The atoms described are any H, any hydroxyl's O, the nearest metal to any H on metal and, where electrons are trapped, the nearby metal or pair of metals whose spheres gain most s electrons in r²SCAN. Beside an H, those must also match the metals that hold the electrons in our DFT code. If that leaves no O or no metal, the most changed one is added, which is that within 4 Å whose 1s level the defect moves most, up or down. In, Ga and Zn count as bonded to O within 2.65, 2.35 and 2.5 Å, and to H within 2.45, 2.2 and 2.25, and H to O within 1.3.", "film's_making": "The film is modelled by 7 cubic, periodic and stoichiometric cells of 168 atoms, with no surface and no hydrogen of their own. A learned potential cooled each from a melt, at 10 K/ps from 1,900 to 700 K, at no pressure. 1 more of this film's cells was dropped for beginning to crystallise. r²SCAN relaxed the cells to zero pressure, though a cube keeps a shear stress of about 1 GPa, and aged them: it put a vacancy (neutral, and +2) or a proton at each O, or a hydride beside each metal atom, relaxed, undid that and relaxed again, and kept any form that was over 0.04 eV lower with no O–O or metal–metal bond. A wider search can still find lower ones. A sputtered or ALD film isn't made so, and its structure may differ.", "known_errors": "Against PySCF's r²SCAN with all electrons in 11 small molecules, the gradients at In, Ga and Zn were on average 10 to 12% too small with the usual potentials, and 2 to 4% with semicore ones, which free the next s and p shells. With either they were about 4% too small at O, and 3% too large at H. In four cells of amorphous InGaZnO₄, semicore potentials raised In's by 10%, Ga's by 9% and Zn's by 4%. No value here is corrected for that. In five defects' cells with the usual potentials, a cutoff of 600 eV or four k-points moved an element's in r²SCAN by under 1% on average. No larger cell was tried, and no second code has repeated a film.", "lab_check": "Against seven measured couplings of Zn, Ga and O in crystalline oxides and hydroxides, r²SCAN's median miss was 20%, which misses our bar of 15%, LAK's 20% and HSE06's 18%. r²SCAN's were 20 to 26% too small at three Ga, 43% at the one Zn, and up to 17% too large at three O. With semicore potentials, which we tried afterwards, its median miss was 18%. We found none at In or H, or in a film.", "series": "Quadrupole couplings: pairs of H in oxygen vacancies in amorphous In–Ga–Zn oxide (In:Ga:Zn = 3:1:2)", "cell": {"name": "cell 6, site 148", "atoms_with_no_defect": "In36 Ga12 Zn24 O96", "side_Å": 12.86, "film's_density_g/cm³": 6.19}, "charge": "0", "hydrogen_is": "two H on metals", "metals_about_the_vacant_site_in_the_perfect_film": "InZn2", "atoms_within_4_Å_of_the_defect_or_described_below,_by_their_numbers_in_this_cell,_xyz_in_Å": "the vacant site: -0.28 0.02 -0.52; H 167: 0.00 0.00 0.00; H 168: -0.48 -0.72 -2.14; Zn 58: -2.02 -0.24 -1.98; Zn 71: -0.96 0.10 1.35; In 10: 1.13 -1.43 -0.43; In 14: -0.17 -2.32 -3.41; O 139: 1.83 -1.19 -2.70; O 82: -2.57 -1.61 -3.27; O 135: 0.22 -3.13 -1.50; O 101: 0.13 0.96 -4.13; O 100: 2.83 0.05 -0.11; O 125: 0.61 -2.38 1.47; O 158: 0.42 0.08 2.85; O 108: -1.65 1.92 1.41; O 83: -2.05 1.72 -2.11; Ga 40: 1.79 0.47 -3.51; O 143: 1.77 2.21 1.01; O 72: -3.38 -0.12 -0.57; O 73: -2.21 -1.32 1.82; O 141: 1.73 1.80 -2.19; In 11: -0.22 2.56 -2.51; Ga 37: 2.64 1.86 -0.61; O 153: -0.73 -1.63 -5.31; In 12: 2.46 0.60 2.21; Zn 50: -1.14 -2.97 1.16; Zn 67: -3.23 1.86 0.01; In 25: 0.05 3.34 1.41; Ga 43: -0.80 0.30 -5.62; Ga 42: 0.32 -1.75 3.19; O 75: -0.41 3.84 -0.79; O 154: -1.27 -4.19 -3.63; O 77: -2.42 -3.47 -0.14; O 87: 2.75 -2.82 -0.28", "nuclei": [{"nucleus": "²H of atom 167", "is": "an H on metal", "neighbours_(and_how_many_O_each_metal_has)": "Zn at 1.66 Å (3 O), In at 1.88 Å (5 O); nearest O at 2.83 and 2.86 Å", "C_Q_MHz": {"r²SCAN": 0.061, "LAK": 0.063, "HSE06": 0.064}, "η": {"r²SCAN": 0.39, "LAK": 0.38, "HSE06": 0.38}}, {"nucleus": "²H of atom 168", "is": "an H on metal", "neighbours_(and_how_many_O_each_metal_has)": "Zn at 1.62 Å (3 O), In at 2.07 Å (6 O); nearest O at 2.42 and 2.54 Å", "C_Q_MHz": {"r²SCAN": 0.054, "LAK": 0.055, "HSE06": 0.055}, "η": {"r²SCAN": 0.46, "LAK": 0.46, "HSE06": 0.46}}, {"nucleus": "¹⁷O of atom 83", "is": "the most changed O within 4 Å", "neighbours_(and_how_many_O_each_metal_has)": "Ga at 1.85 Å (4 O), Zn at 1.96 Å (3 O), In at 2.06 Å (5 O), Zn at 2.43 Å (6 O)", "from_the_defect_Å": 2.9, "in_the_perfect_film": "Ga at 1.83 Å (4 O), Zn at 1.97 Å (4 O), In at 2.05 Å (5 O), Zn at 2.42 Å (6 O)", "moved_from_there_Å": 0.09, "in_the_perfect_film_in_r²SCAN": {"C_Q_MHz": 3.57, "η": 0.93}, "C_Q_MHz": {"r²SCAN": 3.35, "LAK": 3.05, "HSE06": 3.55}, "η": {"r²SCAN": 0.86, "LAK": 0.94, "HSE06": 0.86}}, {"nucleus": "⁶⁷Zn of atom 71", "is": "the nearest metal to an H on metal", "neighbours": "O at 1.95, 1.95 and 2.03 Å; H at 1.66 Å; nearest metal Ga at 2.90 Å", "from_the_defect_Å": 1.66, "in_the_perfect_film": "O at 1.94, 1.96, 1.98 and 2.06 Å; nearest metal Ga at 2.94 Å", "moved_from_there_Å": 0.08, "in_the_perfect_film_in_r²SCAN": {"C_Q_MHz": 13.4, "η": 0.29}, "C_Q_MHz": {"r²SCAN": 10.6, "LAK": 10.9, "HSE06": 11.0}, "η": {"r²SCAN": 0.7, "LAK": 0.67, "HSE06": 0.7}}, {"nucleus": "⁶⁷Zn of atom 58", "is": "the nearest metal to an H on metal", "neighbours": "O at 1.96, 1.96 and 1.97 Å; H at 1.62 Å; nearest metal Ga at 2.91 Å", "from_the_defect_Å": 1.62, "in_the_perfect_film": "O at 1.90, 1.93, 1.97 and 1.99 Å; nearest metal Ga at 2.89 Å", "moved_from_there_Å": 0.43, "in_the_perfect_film_in_r²SCAN": {"C_Q_MHz": -15.3, "η": 1.0}, "C_Q_MHz": {"r²SCAN": 24.1, "LAK": 24.7, "HSE06": 24.8}, "η": {"r²SCAN": 0.61, "LAK": 0.61, "HSE06": 0.63}}], "other_atoms_within_4_Å": {"columns": "the atom (and its neighbours), its distance from the defect in Å, C_Q in MHz in the perfect film in r²SCAN, the same here in r²SCAN, LAK and HSE06, and η here in r²SCAN", "rows": ["In 10 (5 O and 1 H, was 6 O) 1.88 -290 -205 -205 -213 0.26", "In 14 (6 O and 1 H, was 6 O) 2.07 -275 -280 -278 -294 0.64", "O 139 (In3Ga) 2.42 2.96 -3.48 -3.28 -3.64 0.48", "O 82 (In2GaZn, was InGaZn) 2.54 5.26 3.77 3.46 3.97 0.33", "O 135 (In3Zn) 2.59 2.13 2.01 1.81 2.22 0.89", "O 101 (InGa2) 2.67 4.42 5.20 4.95 5.36 0.48", "O 100 (In3Ga) 2.83 2.80 2.99 2.80 3.09 0.52", "O 125 (InGaZn) 2.86 3.55 3.66 3.40 3.76 0.77", "O 158 (InGaZn2) 2.88 1.96 2.21 2.14 2.30 0.35", "O 108 (InGaZn2) 2.90 -2.07 -1.77 -1.74 -1.87 0.97", "Ga 40 (4 O) 2.90 8.6 12.0 12.1 12.5 0.20", "O 143 (In2Ga) 3.01 4.63 4.69 4.35 4.92 0.18", "O 72 (InZn3) 3.10 2.39 2.37 2.27 2.47 0.79", "O 73 (In2Zn2) 3.15 2.76 2.62 2.50 2.71 0.80", "O 141 (InGa2) 3.16 5.17 5.16 4.78 5.40 0.29", "In 11 (5 O) 3.23 -215 -170 -169 -178 0.70", "Ga 37 (4 O) 3.28 20.4 19.7 19.6 20.4 0.20", "O 153 (In3Ga) 3.31 -1.40 -1.29 -1.23 -1.31 0.24", "In 12 (6 O) 3.36 -108 -110 -109 -115 0.67", "Zn 50 (4 O) 3.38 -32.6 -30.6 -30.6 -32.2 0.63", "Zn 67 (6 O) 3.52 12.5 11.8 12.2 12.0 0.35", "In 25 (6 O) 3.63 -182 -187 -187 -195 0.60", "Ga 43 (5 O) 3.64 5.5 5.6 5.4 5.6 0.63", "Ga 42 (4 O) 3.65 14.3 13.4 13.4 13.9 0.65", "O 75 (In3Ga) 3.83 -2.64 -2.80 -2.61 -2.92 0.91", "O 154 (In4) 3.86 2.85 2.71 2.54 2.87 0.65", "O 77 (In3Zn) 3.92 -2.84 -2.84 -2.63 -3.06 0.53", "O 87 (In3Zn2) 3.95 -2.39 2.44 -2.40 -2.48 1.00"]}, "run_times": ["r²SCAN ground state, with core levels and field gradients, in VASP, 2 runs (168 to 169 atoms): 810 to 914 s each on 16 vCPUs (AMD EPYC, Intel Xeon).", "LAK ground state, with core levels and field gradients, in VASP (169 atoms): 1,262 s on 16 vCPUs (AMD EPYC).", "HSE06 ground state, with core levels and field gradients, in VASP (169 atoms): 2,892 s on 16 vCPUs (Intel Xeon)."]}